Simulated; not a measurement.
{"formula": "HfV2", "space_group": "Fd-3m", "property": "the elastic constants, and the bulk, shear and Young's moduli", "method": {"name": "small strains, starting from the crystal as relaxed in vdW-DF3-opt2", "program": "VASP 6.6.1", "run_in": "vdW-DF3-opt2", "as_run": ["VASP strained the relaxed crystal, in vdW-DF3-opt2."], "in_general": "The cell is strained slightly along each independent direction, its atoms are relaxed, and the elastic constants are read from the stresses, in the ground state's own method and magnetic order. The moduli are Hill's means for a dense polycrystal at 0 K. They say how a perfect crystal gives at first, and nothing of when it yields or breaks. Our DFT code, VASP or ABINIT gives the forces and stresses, and our own scripts fit the constants to them. Outside our DFT code they also relax the atoms, and they correct VASP's stress for its cutoff."}, "notes": ["VASP strained the relaxed crystal, in vdW-DF3-opt2."], "structure": {"origin_choice": 2, "cell": {"a": 7.245}, "sites": [["Hf", "8a", 0.125, 0.125, 0.125], ["V", "16d", 0.5, 0.5, 0.5]], "relaxed_in": "vdW-DF3-opt2", "starting_structure": "a measured one from the Crystallography Open Database"}, "values": {"bulk_modulus_in_GPa": 153, "shear_modulus_in_GPa": 4, "Young's_modulus_in_GPa": 11}, "notes_on_the_results": {"notes": ["Elastic constants in GPa (atoms relaxed under strains of about 2%): C₁₁ = 161, C₁₂ = 150, C₄₄ = 2.8.", "A polycrystal, by Hill's mean: bulk modulus 153 GPa, shear modulus 3.6 GPa, Young's modulus 10.8 GPa, Poisson's ratio 0.49."]}, "run_times": {"this_calculation": ["The learned potential PET-OMat, finite-difference Hessian to precondition DFT's relaxation, 2 runs (6 atoms): 12 s each on 4 vCPUs (Intel Xeon).", "VASP, vdW-DF3-opt2 relaxation in a fixed cell for the elastic constants, 2 runs (6 atoms, 13×13×13 k-mesh): 7.7 min (2 steps) and 9.7 min (3 steps) on 16 vCPUs (AMD EPYC).", "Together these used 4.7 vCPU-hours."]}}